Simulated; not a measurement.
{"formula": "Sr3Ta2O8", "space_group": "C2/c", "property": "spin–orbit splittings at the band edges", "method": {"name": "r²SCAN with spin–orbit coupling", "program": "dft", "known_error": "In our tests on 11 semiconductors with no atom heavier than tellurium, r²SCAN's split-off energies were typically 5% under the measured ones (in Carrier and Wei, arXiv:cond-mat/0403409), while its gaps are usually too narrow, and its spin splittings have had only one test against measurement (Sakano et al., arXiv:1205.3005)."}, "notes": ["The bands, and so the gap, were made self-consistent with spin–orbit coupling, with no atom moved.", "The crystal has an inversion, which with time reversal keeps every level twofold, so no band's spins are split.", "Coordinates of k are in the reciprocal axes of the conventional cell.", "The remaining notes are on the crystal's structure and ground state.", "In a wide-gap oxide of Ti, V, Nb, Ta, Mo or W, the gap in r²SCAN is typically 0 to 15% below the measured edge of absorption, by our tests."], "caution": "The crystal's structure or ground state is in some doubt; see the notes after the results.", "values": {"r²SCAN_gap_without_the_coupling_eV": 4.46, "r²SCAN_gap_with_the_coupling_eV": 4.44, "valence_top_at": "Γ", "conduction_bottom_at": "near k = (0, 0.44, 0)", "valence_spin_splitting_meV": 0, "valence_spin_splitting_coefficient_α_eV_Å": 0, "conduction_spin_splitting_meV": 0, "conduction_spin_splitting_coefficient_α_eV_Å": 0}, "structure": {"cell": {"a": 9.883, "b": 9.081, "c": 9.608, "beta": 112.71}, "sites": [["Sr", "4e", 0, 0.2392, 0.25], ["Sr", "8f", 0.1845, 0.0535, 0.0028], ["Ta", "8f", 0.0669, 0.3571, 0.6227], ["O", "8f", -0.0468, 0.4498, 0.0867], ["O", "8f", 0.0554, 0.1774, 0.521], ["O", "8f", 0.1199, 0.2914, 0.846], ["O", "8f", 0.231, 0.0882, 0.2969]], "relaxed_in": "r²SCAN", "starting_structure": "a calculated one from the Materials Project"}, "ground_state": {"method": "r²SCAN", "program": "dft", "energy_above_hull_meV_per_atom": 68, "magnetic_order": "none"}, "notes_on_the_results": {"notes": ["Without the coupling, neither edge is a threefold level that lies clear of the other bands, so no split-off energy is given.", "The remaining notes are on the crystal's structure and ground state.", "The crystal's relaxation moved far from the starting structure."]}, "run_times": {"this_property": ["r²SCAN+SOC single point with band energies (26 atoms, 30 k-points, with a search for the band edges over many further k-points): 46 s on 16 vCPUs (AMD EPYC)."]}}